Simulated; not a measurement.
{"material": "amorphous Si₆₅Al₁₃Y₁₃B₉ oxide", "family": "silicate glasses and oxynitrides", "design": {"base": "Si", "second": "B", "second_percent": 9, "third": "Al", "third_percent": 13, "fourth": "Y", "fourth_percent": 13, "nitrogen": 0}, "nominal_atomic_percent": {"Al": 4.6, "B": 3.19, "O": 64.6, "Si": 23.01, "Y": 4.6}, "method": "One cell of this glass, which learned potentials quenched from the melt and DFT then relaxed. One cell's values scatter about the glass's. Springs kept the hot anions from pairing. So fast a quench leaves more disorder than a real glass has, and the composition may really crystallise or unmix. VASP then calculated the cells in r²SCAN+rVV10 at one k-point, without spin. A cell counts as relaxed if no force is over 0.15 eV/Å. A learned potential proposes how the ions follow a strain or a field, and directions in which it slides are pinned. That can leave one cell's modulus a fifth too high. The moduli are Voigt's averages, an upper bound. Neighbours are counted within 1.32 times the cation's usual distance to its three nearest anions, and their means are over the cations. The mean bond length averages each kind of bond's median. The formation energy is from the elements' crystals and molecules, whose runs had their own cutoff and k-meshes, with no correction. The electrons' responses are plain r²SCAN's. The spectrum is of independent electrons on a finer mesh, with the empty bands raised by HSE06's shift. Tauc's line is fitted where α is 30,000 to 200,000 per cm, and no gap is given where it ends well below the cells' lowest transitions. The index is at 633 nm, from ε∞ in a finite field, with that spectrum's dispersion.", "check_against_measurements": {"summary": "Against measurements on dense films and bulk glasses of oxides and oxynitrides, this method's mean error, and its root-mean-square error in a change, were: density 1% low and 5% (45 cases); Young's modulus 18% low and 21% (29 cases); index 1% high and 3% (34 cases); dielectric constant κ 3% low and 37% (76 cases); Tauc gap 13% low and 23% (31 cases, and 1 with no value). Over amorphous materials of all sorts, they were 1% high and 2% for 50 bond lengths, and 1% high and 13% for 53 coordination numbers. No formation energy or thermal conductivity was compared.", "properties": {"density": {"bar": "met", "least_change_taken_as_resolved": "12%"}, "Young's modulus": {"bar": "missed, with an error in a change of 21% (23% among films), against a bar of 11% and 64% for predicting no change", "least_change_taken_as_resolved": "26%"}, "refractive index": {"bar": "missed, with an error in a change of 4.1% among films, against a bar of 3.5% and 19% for predicting no change", "least_change_taken_as_resolved": "7%"}, "dielectric constant κ": {"bar": "missed, with an error in a change of 37% (45% among films), against a bar of 15% and 90% for predicting no change", "least_change_taken_as_resolved": "57%"}, "Tauc gap": {"bar": "missed, with an error in a change of 23%, against a bar of 9% and 39% for predicting no change", "least_change_taken_as_resolved": "26%"}, "mean bond length": {"bar": "missed, with an error in a change of 2.7% among films, against a bar of 2% and 22% for predicting no change", "least_change_taken_as_resolved": "4%"}, "mean coordination number": {"bar": "missed, with an error in a change of 13% (15% among films), against a bar of 10% and 69% for predicting no change", "least_change_taken_as_resolved": "17%"}}}, "atoms_in_the_cell": {"Al": 4, "B": 3, "O": 64, "Si": 23, "Y": 5}, "density_g_per_cm3": 2.771, "youngs_modulus_gpa": 61.109, "mean_coordination": 4.171, "mean_bond_length_angstrom": 1.759, "formation_energy_ev_per_atom": -3.077, "static_dielectric_constant": 5.666, "refractive_index": 1.571, "tauc_gap_ev": 6.584, "bulk_modulus_gpa": 36.461, "shear_modulus_gpa": 25.031, "electronic_dielectric_constant": 2.435, "hse06_gap_between_levels_at_gamma_ev": 5.514, "failures": [], "structure_from_the_learned_potential": {"cubic_cell_side_angstrom": 11.114, "positions_angstrom": {"Al": [[6.509, 0.04, 7.25], [4.886, 4.06, 7.321], [7.722, 0.473, 0.675], [10.637, 6.661, 2.829]], "B": [[5.41, 1.742, 0.136], [2.07, 7.578, 10.246], [10.424, 9.485, 9.187]], "O": [[1.647, 5.043, 6.745], [2.61, 9.44, 4.409], [2.147, 2.804, 10.211], [9.229, 8.348, 5.638], [3.142, 7.545, 2.654], [5.292, 5.396, 6.288], [3.1, 0.246, 10.608], [9.129, 0.173, 10.93], [4.857, 9.709, 9.564], [0.551, 3.208, 5.267], [2.317, 8.9, 10.06], [9.792, 8.567, 10.015], [5.597, 8.503, 2.749], [0.104, 4.531, 10.216], [5.187, 0.683, 6.455], [6.312, 3.357, 8.206], [10.345, 5.998, 1.166], [10.152, 4.464, 6.952], [3.091, 6.665, 10.006], [0.068, 10.495, 9.654], [0.594, 8.017, 3.111], [0.883, 7.078, 10.623], [8.395, 6.065, 10.135], [2.844, 7.161, 7.481], [5.55, 2.525, 3.464], [1.811, 5.127, 1.084], [8.478, 2.448, 4.431], [3.986, 9.302, 0.91], [6.122, 11.031, 3.479], [4.124, 4.919, 8.667], [9.296, 3.724, 2.409], [7.063, 10.116, 1.231], [3.634, 0.658, 3.399], [3.929, 4.319, 2.54], [2.648, 0.625, 5.808], [8.948, 7.165, 7.978], [5.16, 1.157, 1.303], [7.95, 9.167, 3.577], [1.155, 2.448, 2.286], [0.764, 2.951, 8.07], [6.869, 7.239, 5.054], [0.177, 5.332, 3.712], [4.867, 6.73, 0.877], [8.284, 3.278, 9.743], [7.816, 5.024, 5.956], [7.538, 1.043, 8.176], [6.579, 1.452, 10.531], [1.083, 0.19, 3.644], [5.247, 7.317, 8.498], [10.288, 9.386, 7.824], [9.028, 6.705, 3.593], [4.494, 2.487, 10.547], [3.42, 1.313, 8.305], [0.501, 0.21, 0.999], [7.755, 1.838, 1.735], [6.168, 4.16, 1.283], [2.189, 6.927, 4.955], [7.22, 8.404, 9.759], [3.898, 2.972, 6.4], [6.505, 9.489, 7.53], [0.256, 7.268, 6.764], [9.979, 1.091, 2.738], [6.256, 5.024, 3.796], [10.824, 1.939, 10.27]], "Si": [[3.765, 1.401, 6.692], [6.682, 9.693, 2.719], [0.443, 1.032, 2.42], [8.587, 7.572, 9.591], [7.17, 2.289, 9.112], [5.124, 1.064, 2.957], [3.222, 1.659, 9.849], [8.247, 7.846, 4.441], [9.982, 8.04, 6.997], [0.537, 3.845, 6.732], [0.635, 3.081, 9.673], [6.491, 5.671, 5.269], [5.94, 8.736, 8.831], [8.824, 2.209, 2.898], [5.503, 4.012, 2.787], [3.569, 9.807, 10.57], [0.535, 5.652, 0.261], [1.71, 6.624, 6.453], [10.688, 0.409, 10.807], [2.068, 8.044, 3.753], [2.504, 11.054, 4.331], [4.43, 7.97, 1.769], [3.857, 6.503, 8.548]], "Y": [[8.392, 4.887, 8.063], [3.918, 4.916, 0.373], [9.558, 4.318, 4.671], [8.322, 4.432, 0.651], [1.816, 4.056, 3.413]]}}, "structure_relaxed_by_dft": {"cubic_cell_side_angstrom": 11.056, "positions_angstrom": {"Al": [[6.538, 0.077, 7.144], [4.846, 4.029, 7.284], [7.656, 0.423, 0.66], [10.558, 6.61, 2.817]], "B": [[5.389, 1.767, 0.175], [2.042, 7.581, 10.168], [10.412, 9.491, 9.104]], "O": [[1.651, 4.978, 6.746], [2.62, 9.334, 4.386], [2.159, 2.857, 10.144], [9.191, 8.312, 5.582], [3.101, 7.455, 2.58], [5.222, 5.365, 6.238], [3.076, 0.289, 10.584], [9.079, 0.18, 10.87], [4.833, 9.713, 9.494], [0.56, 3.15, 5.236], [2.295, 8.898, 9.966], [9.766, 8.587, 9.939], [5.541, 8.422, 2.752], [0.087, 4.557, 10.099], [5.201, 0.728, 6.383], [6.255, 3.323, 8.177], [10.265, 5.961, 1.152], [10.105, 4.42, 6.921], [3.057, 6.657, 9.942], [0.095, 10.52, 9.568], [0.574, 7.957, 3.101], [0.853, 7.085, 10.558], [8.367, 6.082, 10.091], [2.841, 7.126, 7.417], [5.512, 2.519, 3.489], [1.78, 5.102, 1.052], [8.398, 2.394, 4.46], [3.958, 9.244, 0.89], [6.079, 10.945, 3.468], [4.12, 4.902, 8.643], [9.182, 3.66, 2.412], [6.968, 10.008, 1.181], [3.609, 0.645, 3.425], [3.907, 4.311, 2.519], [2.64, 0.549, 5.835], [8.918, 7.159, 7.929], [5.085, 1.165, 1.319], [7.918, 9.116, 3.517], [1.188, 2.4, 2.277], [0.739, 2.868, 8.036], [6.813, 7.232, 5.044], [0.147, 5.275, 3.69], [4.877, 6.677, 0.825], [8.235, 3.29, 9.717], [7.767, 5.018, 5.952], [7.538, 1.044, 8.14], [6.546, 1.442, 10.496], [1.073, 0.153, 3.669], [5.234, 7.307, 8.45], [10.307, 9.357, 7.74], [8.946, 6.645, 3.559], [4.49, 2.528, 10.516], [3.465, 1.312, 8.284], [0.504, 0.152, 1.024], [7.65, 1.701, 1.812], [6.15, 4.09, 1.27], [2.194, 6.809, 4.892], [7.193, 8.417, 9.697], [3.829, 2.962, 6.362], [6.484, 9.472, 7.447], [0.265, 7.199, 6.69], [9.934, 1.08, 2.751], [6.242, 5.015, 3.768], [10.781, 1.978, 10.326]], "Si": [[3.757, 1.387, 6.662], [6.623, 9.616, 2.689], [0.452, 0.994, 2.434], [8.56, 7.587, 9.538], [7.138, 2.278, 9.083], [5.094, 1.057, 2.968], [3.227, 1.691, 9.813], [8.192, 7.807, 4.405], [9.958, 8.01, 6.933], [0.54, 3.778, 6.703], [0.628, 3.082, 9.632], [6.444, 5.659, 5.25], [5.916, 8.74, 8.761], [8.733, 2.14, 2.922], [5.479, 3.989, 2.775], [3.547, 9.793, 10.503], [0.515, 5.649, 0.23], [1.718, 6.549, 6.403], [10.642, 0.418, 10.778], [2.063, 7.954, 3.712], [2.495, 10.95, 4.346], [4.407, 7.9, 1.728], [3.85, 6.487, 8.5]], "Y": [[8.37, 4.882, 8.044], [3.88, 4.873, 0.332], [9.48, 4.262, 4.662], [8.285, 4.471, 0.662], [1.816, 4.026, 3.396]]}}, "run_times": ["melt and quench on the learned potential PET-MAD-S 1.6 (with VASP's single points, to correct its pressure), 6 runs (96 to 104 atoms): 5,121 to 7,054 s each on 4 vCPUs (AMD EPYC).", "r²SCAN+rVV10 relaxation in VASP, 6 runs (96 to 104 atoms): 228 to 559 s each on 16 vCPUs (AMD EPYC, Intel Xeon).", "r²SCAN response to a field in VASP, 4 runs (96 to 99 atoms): 1,612 to 2,522 s each on 16 vCPUs (AMD EPYC).", "r²SCAN response to a field in VASP (again, by damped steps, as the Born charges had missed their sum rule), 2 runs (99 atoms): 999 to 2,703 s each on 16 vCPUs (AMD EPYC, Intel Xeon).", "r²SCAN+rVV10 force constants in VASP, 4 runs (96 to 99 atoms): 440 to 661 s each on 16 vCPUs (AMD EPYC, Intel Xeon).", "r²SCAN+rVV10 elastic constants in VASP, 6 runs (96 to 104 atoms): 735 to 1,095 s each on 16 vCPUs (AMD EPYC, Intel Xeon).", "HSE06 levels in VASP, 4 runs (96 to 99 atoms): 130 to 256 s each on 16 vCPUs (AMD EPYC, Intel Xeon).", "r²SCAN optical spectrum in VASP, 4 runs (96 to 99 atoms): 366 to 680 s each on 16 vCPUs (AMD EPYC, Intel Xeon)."]}